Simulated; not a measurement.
{"formula": "MoRu3", "space_group": "P-6m2", "property": "Bader charges", "method": {"name": "r²SCAN, with Bader's analysis of the density", "program": "our DFT code", "known_error": "In our tests on over 100 crystals, our DFT code's and VASP's mean charges of an element differed by 0.01 e in the median, and by about 0.3 e at most, in perchlorates, where our DFT code's match a calculation with all the electrons."}, "notes": ["Sites are numbered by element in the order of the structure's list, and are given only where an element's atoms differ by 0.05 e or more.", "A Bader charge is not an oxidation state: in a salt it's usually smaller, and in an alloy it also counts how the atoms share the space.", "Our own script averages the atoms' charges, and gives any maximum of the density on a bond between two like atoms of a non-metal or metalloid to those atoms.", "Electrons between the atoms, as in an electride, count as an atom's unless the density has a maximum there."], "caution": "The crystal's structure or ground state is in some doubt; see the notes after the results.", "values": {"mean_charges_e": {"Mo": 0.45, "Ru": -0.15}, "charges_of_unlike_sites_e": {"Ru1": -0.01, "Ru2": -0.22}, "mean_basin_volumes_Å3": {"Mo": 13.6, "Ru": 14.2}}, "structure": {"cell": {"a": 2.729, "c": 8.698}, "sites": [["Mo", "1a", 0, 0, 0], ["Ru", "1b", 0, 0, 0.5], ["Ru", "2h", "1/3", "2/3", 0.2559]], "relaxed_in": "r²SCAN", "starting_structure": "an ordered model of a disordered alloy, made by putting other elements into a structure from the Materials Project or the Crystallography Open Database and relaxing it with the learned potential PET-OMat"}, "ground_state": {"method": "r²SCAN", "program": "our DFT code", "energy_above_hull_meV_per_atom": 108, "magnetic_order": "none"}, "notes_on_the_results": {"notes": ["The remaining notes are on the crystal's structure and ground state.", "The crystal lies 108 meV per atom above another structure of this formula, one from the Materials Project in space group P6_3/mmc."]}, "run_times": {"this_property": ["Our DFT code, r²SCAN single point with Bader charges (4 atoms, 4,608 k-points): 18 s on 4 vCPUs (AMD EPYC)."]}}